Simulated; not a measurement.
{"subject": "Diffusion of one Al adatom on Al(111) with Ge in a quarter of its top layer", "series": ["Adatoms on Al(111) with Ge in a quarter of its top layer, in which the adatom changes", "Al adatoms on Al(111), with a solute in a quarter of its top layer, in which the solute changes"], "substrate": "The cell has Al₆₀Ge₄ and one adatom, in 11.28 × 11.28 Å at 60°, and is 22.4 Å high. It was cut from the fcc crystal (a = 3.990 Å in r²SCAN+rVV10), with close-packed rows along x, and its lowest 32 atoms are held. The added element's arrangement is a chosen model, p(2×2), and wasn't compared with others, such as mixed, clustered or misfitted ones. The clean slab was relaxed in each semilocal method, also from one random shake, which found nothing lower by over 0.02 eV. No other reconstruction was tried, whatever the real face does.", "method": {"r²SCAN+rVV10": "Plane-wave PAW in the DFT code, with a cutoff of 450 eV (the middle of a smooth one), 3 × 3 k-points centred on Γ, Gaussian smearing of 0.15 eV extrapolated to zero, and a dipole correction. Sites and saddles were run without spin, unless a test of each found a lower magnetic state. Each site and saddle is converged to 0.03 eV/Å on DFT's own forces, and each saddle's DFT curvature along its path is negative or nearly zero, unless a doubt says otherwise. Forces had an SCF tolerance of 1e-6 eV an atom, which is looser than the default. Each energy had the default, and the program's search for lower electronic states.", "PBEsol": "Converged in the same way at its own lattice constant (+0.6%), with a cutoff of 420 eV. r²SCAN+rVV10's points didn't give its barriers, so it had a search of its own, from those paths.", "RPBE": "Converged in the same way at its own lattice constant (+1.9%), with a cutoff of 420 eV. Its points began at r²SCAN+rVV10's, and it had no search of its own for other sites or paths.", "search": "The learned potential PET-MAD-S v1.6.0, corrected to this case's 44 r²SCAN+rVV10 points, proposed the structures. From 9 unlike places it found 3 sites and traced 2 paths between sites, and 6 exchanges with one surface atom, of which DFT followed the lowest if it came within about 0.6 eV of the hops. Every energy here is DFT's, but which sites a saddle joins, and the stability of each point in other directions, rest on that corrected potential.", "left_out": "The energies have no zero-point or thermal part, and no spin–orbit coupling. The cell is neutral, and the surface has no defects but those named."}, "known_errors": ["No measurement on a strained, capped, alloyed or partly covered metal was compared. Against 87 measured barriers on flat faces, mostly of metals, r²SCAN+rVV10's median error is 26% (0.08 eV), more often too high than too low, which misses our mark of 20%. Between cases that share an adatom or a substrate and differ by over 0.1 eV, it has the right order in 169 of 186 pairs, with a mean error of 47% of the mean difference. The measurements have errors too, and those of different laboratories sometimes differ severalfold. On the 67 that all three have, the median errors are 25% in r²SCAN+rVV10, 26% in PBEsol and 19% in RPBE.", "Against 26 measured adsorption energies of metal atoms, nearly all on metals, r²SCAN+rVV10's median error is 26% (0.53 eV; always guessing the measured median gives 15%), and it binds too strongly in 21. That misses our mark of 10%.", "A harder search from other starts, begun on another potential, was made for 24 random cases of this sort. It changed none of 31 barriers by over 0.03 eV, and 2 more had a value in only one of the searches. Rearranged structures are only met by chance, and it met one over 0.1 eV below the usual search's lowest in 1 of those cases. In one its lowest site was 1.6 eV (20%) higher.", "In 15 random cases on flat metals, two more layers with a finer k-mesh and more vacuum changed barriers by a mean of 0.01 eV (2% of their mean size) and at most 0.03 eV, and adsorption energies by a mean of 0.04 eV (1% or less of their mean size) and at most 0.14 eV. In 1 case the larger cell gave no barrier. In one more the two cells' lowest sites were unlike structures, 2.8 eV apart.", "In 11 random cases on flat metals, a wider cell changed barriers by a mean of 0.01 eV (3% of their mean size) and at most 0.07 eV, and adsorption energies by a mean of 0.04 eV (1% of their mean size) and at most 0.11 eV. In one more the two cells' lowest sites were unlike structures, 1.1 eV apart."], "meanings": "An adsorption energy is from the clean slab and the free atom, and is negative where the atom binds. A barrier for hopping is the highest saddle on the lowest route that was found from the adatom's lowest site to a copy of it, less that site's energy. A structure counts as rearranged, and not as a site, if an atom of the slab has left its place, or if the adatom lies over 2 Å below where it would touch the slab from above (by covalent radii). In an exchange the adatom takes a surface atom's place, and that atom becomes the adatom. Its barrier also counts from the lowest site.", "energies_eV": {"barrier for hopping, in the easiest direction": {"r²SCAN+rVV10": 0.093, "PBEsol": 0.091, "RPBE": 0.11}, "barrier for exchange with a surface atom": {"r²SCAN+rVV10": 0.196, "PBEsol": 0.262, "RPBE": 0.171}, "adsorption energy": {"r²SCAN+rVV10": -2.787, "PBEsol": -2.952, "RPBE": -2.455}, "energy after an exchange, from the adatom's lowest site": {"r²SCAN+rVV10": -1.005}}, "agreement_between_methods": ["The barrier for hopping spans 0.019 eV among these 3 methods, or 19% of their mean size.", "The adsorption energy spans 0.497 eV among these 3 methods, or 18% of their mean size.", "Of the easiest hop and exchange, the easiest hop is lower in r²SCAN+rVV10, PBEsol and RPBE.", "They agree on the sign of each energy that more than one of them gives."], "rates_per_second": {"about": "At 25, 100, 250 and 400 °C, for crossing one copy of that saddle from the site that its barrier counts from, by transition-state theory with no tunnelling or recrossing. Every method takes r²SCAN+rVV10's prefactors, which treat the adatom alone, on a held slab, as a quantum harmonic oscillator. The prefactors haven't been checked against measurements, and an error of 0.1 eV in a barrier changes a rate 49-fold at 25 °C and 5.6-fold at 400 °C.", "hopping, in the easiest direction": {"prefactor": "4.0e12, 4.0e12, 4.0e12, 4.0e12 (from vibrations of 4.5, 4.5 and 7.0 THz at the site, and 5.4 and 6.7 THz across the saddle)", "note": "The barrier is under 3 kT from 100 °C in r²SCAN+rVV10 and PBEsol, and from 250 °C in RPBE. The motion is then no longer by separate hops, and the rate is only a scale.", "r²SCAN+rVV10": "1.1e11, 2.2e11, 5.0e11, 8.0e11", "PBEsol": "1.2e11, 2.4e11, 5.3e11, 8.2e11", "RPBE": "5.5e10, 1.3e11, 3.5e11, 5.9e11", "fastest_over_slowest": "2.1, 1.8, 1.5, 1.4"}, "exchange with a surface atom": {"prefactor": "4.0e12, 4.0e12, 4.0e12, 4.0e12 (assumed to be that for hopping in the easiest direction, so these rates may be tenfold off or more)", "note": "The barrier is under 3 kT from 400 °C in RPBE. The motion is then no longer by separate hops, and the rate is only a scale.", "r²SCAN+rVV10": "2.0e9, 9.0e9, 5.1e10, 1.3e11", "PBEsol": "1.5e8, 1.2e9, 1.2e10, 4.3e10", "RPBE": "5.2e9, 2.0e10, 8.9e10, 2.1e11", "fastest_over_slowest": "35, 17, 7.5, 4.8"}}, "routes_in_r²SCAN+rVV10": {"barrier for hopping, in the easiest direction": "Routes of this height span the whole plane. On the corrected potential one of them has 3 moves, of 2.3, 1.2 and 2.3 Å, and advances by (2.8, -4.9) Å.", "barrier for exchange with a surface atom": "On the corrected potential the Ge atom that is pushed out ends 5.5 Å from where the adatom was."}, "sites_and_saddles_in_r²SCAN+rVV10": {"lowest site": {"place": "an hcp hollow (above an atom of the second layer)", "nearest_neighbours_A": "3 Al at 2.62", "height_over_the_clean_slab's_outermost_atom_A": 1.96, "most_displaced_atom_of_the_slab": "Al, by 0.10 Å", "adatom's_Hirshfeld_moment_muB": 0.0, "change_in_the_work_function_eV": 0.03, "atoms_around_the_adatom_A": "Al 0.00 0.00 0.00; Al -1.49 0.86 -1.97; Al 1.49 0.86 -1.97; Al 0.00 -1.73 -1.97; Ge 2.88 -1.66 -2.02; Ge 0.00 3.32 -2.02; Ge -2.88 -1.66 -2.02"}, "saddle of the hop": {"energy_over_the_lowest_site_eV": 0.093, "place": "0.4 Å from an fcc hollow (above no atom of the second layer)", "nearest_neighbours_A": "2 Al at 2.60, 1 Ge at 2.74", "height_over_the_clean_slab's_outermost_atom_A": 1.92, "most_displaced_atom_of_the_slab": "Al, by 0.20 Å", "adatom's_Hirshfeld_moment_muB": 0.0, "change_in_the_work_function_eV": 0.01, "adatom's_rough_share_of_the_motion_along_the_path": 0.72, "atoms_around_the_adatom_A": "Al 0.00 0.00 0.00; Al -1.21 -1.15 -1.99; Al 0.39 1.62 -1.99; Ge 1.71 -0.99 -1.89; Al -2.44 1.41 -1.91; Al 0.34 -3.50 -1.97; Al 3.20 1.46 -1.97"}, "saddle of the exchange": {"energy_over_the_lowest_site_eV": 0.196, "nearest_neighbours_A": "1 Ge at 2.45, 1 Al at 2.62, 1 Al at 2.63", "height_over_the_clean_slab's_outermost_atom_A": 1.81, "most_displaced_atom_of_the_slab": "Ge, by 1.50 Å, with its neighbours 1 Al at 2.45, 2 Al at 2.50, 1 Al at 2.91, 1 Al at 2.92 Å", "adatom's_Hirshfeld_moment_muB": 0.0, "change_in_the_work_function_eV": 0.06, "adatom's_rough_share_of_the_motion_along_the_path": 0.16, "atoms_around_the_adatom_A": "Al 0.00 0.00 0.00; Ge 0.02 2.36 -0.67; Al -1.42 -1.16 -1.87; Al 1.44 -1.15 -1.87; Al -2.49 1.39 -1.79; Al 2.53 1.39 -1.80; Al 0.01 -3.63 -1.88"}, "end of the exchange": {"energy_over_the_lowest_site_eV": -1.005, "nearest_neighbours_A": "2 Al at 2.78, 3 Al at 2.81, 2 Al at 2.83, 2 Al at 2.86", "height_over_the_clean_slab's_outermost_atom_A": -0.06, "most_displaced_atom_of_the_slab": "Ge, by 3.53 Å, with its neighbours 2 Al at 2.48, 1 Al at 2.53 Å", "place": "in the place of the atom that it pushed out", "adatom's_Hirshfeld_moment_muB": 0.0, "change_in_the_work_function_eV": 0.15, "atoms_around_the_adatom_A": "Al 0.00 0.00 0.00; Al 2.78 -0.01 0.02; Al 1.40 -2.41 0.02; Al -1.42 -0.81 -2.28; Al 0.00 1.63 -2.28; Al 1.41 -0.82 -2.29; Al -1.37 -2.47 0.00; Al 1.46 2.43 0.00; Al -1.26 2.57 0.03; Al -2.86 -0.19 0.03; Ge -2.68 1.54 1.79; Al -0.01 -3.25 -2.31; Al 2.81 1.63 -2.31; Al -2.83 1.63 -2.29"}, "other site 1": {"energy_over_the_lowest_site_eV": 0.001, "place": "a bridge", "nearest_neighbours_A": "1 Ge at 2.54, 1 Al at 2.61, 1 Al at 2.85, 1 Al at 2.94", "height_over_the_clean_slab's_outermost_atom_A": 1.8, "most_displaced_atom_of_the_slab": "Ge, by 0.34 Å", "adatom's_Hirshfeld_moment_muB": 0.0, "change_in_the_work_function_eV": 0.02, "atoms_around_the_adatom_A": "Al 0.00 0.00 0.00; Ge 1.62 0.10 -1.95; Al -1.74 0.09 -1.93; Al -0.11 -2.25 -1.74; Al -0.11 2.38 -1.72; Al 2.78 -2.41 -1.84"}, "other site 2": {"energy_over_the_lowest_site_eV": 0.067, "place": "an fcc hollow (above no atom of the second layer)", "nearest_neighbours_A": "3 Al at 2.64", "height_over_the_clean_slab's_outermost_atom_A": 2.01, "most_displaced_atom_of_the_slab": "Ge, by 0.08 Å", "adatom's_Hirshfeld_moment_muB": 0.0, "change_in_the_work_function_eV": 0.07, "atoms_around_the_adatom_A": "Al 0.00 0.00 0.00; Al -1.48 -0.85 -2.02; Al 1.48 -0.85 -2.02; Al 0.00 1.71 -2.02; Ge 0.00 -3.31 -2.06; Ge -2.86 1.66 -2.06; Ge 2.87 1.66 -2.06"}}, "in_the_other_searches": {"PBEsol": {"lowest site": {"place": "a bridge", "nearest_neighbours_A": "1 Ge at 2.54, 1 Al at 2.61, 1 Al at 2.83, 1 Al at 2.94", "size_of_the_adatom's_moment_muB": 0.0}, "saddle of the easiest hop": {"place": "0.3 Å from an fcc hollow (above no atom of the second layer)", "nearest_neighbours_A": "2 Al at 2.61, 1 Ge at 2.73", "size_of_the_adatom's_moment_muB": 0.0}}}, "clean_surface": {"work_function_eV": {"r²SCAN+rVV10": 4.2, "PBEsol": 4.16, "RPBE": 4.0}}, "free_atom": {"moment_muB": {"r²SCAN+rVV10": 1.0, "PBEsol": 1.0, "RPBE": 1.0}}, "run_times": ["r²SCAN+rVV10 relaxation of a bulk metal in the DFT code (1 atoms): 7 s on 8 vCPUs (AMD EPYC).", "r²SCAN+rVV10 relaxation of a clean slab (64 atoms): 89 s on 16 vCPUs (AMD EPYC).", "search for sites and paths on the learned potential PET-MAD-S v1.6.0 (65 atoms): 382 s on 8 vCPUs (Intel Xeon).", "r²SCAN+rVV10 single points that steer the search in the DFT code, 6 runs (65 atoms): 18 to 114 s each on 16 vCPUs (AMD EPYC, Intel Xeon).", "search for sites and paths on the learned potential PET-MAD-S v1.6.0, corrected to the DFT points so far, 9 runs (65 atoms): 444 to 841 s each on 8 vCPUs (AMD EPYC, Intel Xeon).", "r²SCAN+rVV10 points that settle a minimum, and its search for lower states, in the DFT code, 4 runs (65 atoms): 103 to 247 s each on 16 vCPUs (AMD EPYC, Intel Xeon).", "r²SCAN+rVV10 points that settle a saddle, and its search for lower states, in the DFT code, 4 runs (65 atoms): 149 to 372 s each on 16 vCPUs (AMD EPYC, Intel Xeon).", "r²SCAN+rVV10 single point of a clean slab, with the search for lower states, in the DFT code (64 atoms): 158 s on 16 vCPUs (AMD EPYC).", "r²SCAN+rVV10 states of a free atom in the DFT code (1 atoms): 222 s on 8 vCPUs (AMD EPYC).", "r²SCAN+rVV10 single points for the adatom's vibrations in the DFT code, 2 runs (65 atoms): 65 to 118 s each on 16 vCPUs (AMD EPYC).", "PBEsol relaxation of a bulk metal in the DFT code (1 atoms): 5 s on 8 vCPUs (AMD EPYC).", "PBEsol relaxation of a clean slab, 2 runs (64 atoms): 20 to 124 s each on 16 vCPUs (AMD EPYC, Intel Xeon).", "PBEsol single point of a clean slab, with the search for lower states, in the DFT code (64 atoms): 87 s on 16 vCPUs (AMD EPYC).", "PBEsol states of a free atom in the DFT code (1 atoms): 65 s on 8 vCPUs (AMD EPYC).", "PBEsol points that settle a minimum, and its search for lower states, in the DFT code, 4 runs (65 atoms): 60 to 276 s each on 16 vCPUs (AMD EPYC, Intel Xeon).", "PBEsol points that settle a saddle, and its search for lower states, in the DFT code, 6 runs (65 atoms): 74 to 200 s each on 16 vCPUs (AMD EPYC, Intel Xeon).", "PBEsol single points that steer the search in the DFT code, 4 runs (65 atoms): 22 to 137 s each on 16 vCPUs (AMD EPYC, Intel Xeon).", "RPBE relaxation of a bulk metal in the DFT code (1 atoms): 6 s on 8 vCPUs (AMD EPYC).", "RPBE relaxation of a clean slab, 2 runs (64 atoms): 28 to 67 s each on 16 vCPUs (AMD EPYC, Intel Xeon).", "RPBE single point of a clean slab, with the search for lower states, in the DFT code (64 atoms): 84 s on 16 vCPUs (AMD EPYC).", "RPBE states of a free atom in the DFT code (1 atoms): 41 s on 8 vCPUs (AMD EPYC).", "RPBE points that settle a minimum, and its search for lower states, in the DFT code, 3 runs (65 atoms): 61 to 126 s each on 16 vCPUs (AMD EPYC, Intel Xeon).", "RPBE points that settle a saddle, and its search for lower states, in the DFT code, 3 runs (65 atoms): 100 to 174 s each on 16 vCPUs (AMD EPYC, Intel Xeon)."]}